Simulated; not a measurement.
{"property": "capture of carriers at a defect's level", "host": "wurtzite AlN", "formula": "AlN", "space_group": "P6_3mc", "defect": "Ge on a site of Al next to Ge on a site of Al", "symbol": "Ge_Al–Ge_Al", "level": "(+2/+1)", "series": ["Capture at the levels of Ge_Al–Ge_Al in wurtzite AlN", "Capture at the (+2/+1) level of Ge_Al in wurtzite AlN, alone and with a neighbouring defect"], "method": "Every value is calculated by DFT, and not measured, in our plane-wave PAW DFT code. Each is under its method's name: the screened hybrid HSE06; DD-r²SCAN, which is r²SCAN with a share of 1/ε∞ = 0.236 of unscreened exact exchange; the middle-range hybrid HISS; or plain r²SCAN, whose gap is too narrow. The cell has 160 sites, on r²SCAN's lattice, with one mean-value k-point and smooth cutoffs centred on 480 eV (HSE06 and HISS) and 510 eV (DD-r²SCAN and r²SCAN). Each charge's start came from a search of many sites, shapes and spins in r²SCAN and HSE06, on an earlier build. HSE06 relaxed those starts. To find two states that a downhill path joins, one charge's structure is then given the other charge and relaxed. Each method relaxed both states at those spins, and followed each along the line through the minima, with closed shells kept unpolarised. Lower electronic states were searched for at both minima's structures, and not at the other points. The points take a looser SCF tolerance than the default, which moved a test's energy by under 0.2 meV. Where the carrier leaves its orbital on the defect, the difference of the two curves is extended as a straight line. Levels have Kumagai and Oba's correction (Phys. Rev. B 89, 195205), and count from that method's own band edges. The ions beyond the cell are added, as a second vibration that a point charge displaces, to the relaxation energies, Huang–Rhys factors, light, barriers and cross-sections. Cross-sections follow Alkauskas, Yan and Van de Walle (Phys. Rev. B 90, 075202), on each method's anharmonic curves. All take HSE06's electron–phonon coupling with the bands within 26 meV of the edge, uncorrected for the cell's charge, and a point charge's Sommerfeld factor at HSE06's harmonic mean mass. That analysis is by our own code. There is no spin–orbit coupling, dispersion term, vibrational entropy or narrowing of the gap by vibrations.", "lab_check": {"result": "This kind missed most of the marks that were set before it was compared with measurements. Only its levels passed. The figures are HSE06's, mostly for Si, Ge and GaN, and no gate oxide or silicon nitride was checked.", "levels": "Passed in HSE06 and DD-r²SCAN, and missed in the other two. 55 of 57 were found, and missed by 0.13 eV on average (10% of the gap), and by up to 0.67. DD-r²SCAN's missed by 0.13, HISS's by 0.18 and r²SCAN's by 0.28. Differences within a host missed by 0.14 eV, which is 90% of their mean size, though those over 0.2 eV had the right sign in 93% of pairs. The only three in oxides (Ga₂O₃ and ZnO) were all about 0.4 eV too shallow (34 to 71% of their depth). HSE06's gaps of GaN and AlN are 8% too narrow, and the other hybrids' 5 to 16% too wide. Oxides' gaps may be further off.", "relaxation_energies": "Missed. 20 were too large by 0.17 eV on average (53% of the measured mean), as an offset and not a factor, and the other hybrids' were larger still. In GaN about 0.07 eV of that comes from how the measured ones are defined. Changes within a host were good to 28%, and those over 0.1 eV had the right sign in 96% of pairs. Ten phonon energies were 37% too low, largely as they leave out the ions beyond the cell.", "light": "Missed. All 16 energies were too low, by 0.45 eV on average (17%; DD-r²SCAN's missed by 12% and HISS's by 11%) and by up to 1.3 in ZnO, though changes over 0.2 eV within a host all had the right sign. Ten widths in GaN were within 11% on average, but their order was unreliable.", "cross_sections": "Missed badly. 30 of 44 got a value. The 16 that release under three times their relaxation energy were off by a median factor of 10, and by up to 10⁵. The other 14 were off by a median factor of about 6,000, and by up to 10¹⁰ or more, nearly all too low, as were all 7 at attractive centres.", "barriers": "Missed. The cross-sections' own had a value for only 11, which missed by 0.02 eV on average, or as much as their size. Of the 16 classical barriers on the curves, 8 were under 0.1 eV, and the rest were 0.12 to 2.3 eV. So a high barrier or a small cross-section here doesn't show that the real capture is slow."}, "known_error": "A random sample, of 69 levels of 25 defects, was repeated in HSE06 in a cell about twice as large, at one k-point. In gaps over 2 eV the levels moved by 0.3% of the gap on average, the relaxation energies by 1.5% of their mean and the barriers by 5% of theirs. In narrower gaps those were 1.3%, 7% and 27%, the last mostly in a few cases. Cross-sections typically moved under twofold, but at worst by over 10⁵ (in Ge). By the later, fuller set of those repeats, about one in nine distances between the minima, and one in seven Huang–Rhys factors, moved by 10% or more. Searching 26 crossings in all coordinates changed their barriers by about 20% of their mean, and lowered 5 by over 0.1 eV. In a small cell, VASP's HSE06 repeated 172 sums of the two relaxation energies to 0.3% of their mean in the wider gaps, and to 0.5% in the narrower. In one more it ended in another electronic state, and was 55% higher. A barrier that rests on an extended curve is rough. Searching 61 defects again, with three times the random moves, found a lower state at 7 of their 183 stable charges (4%).", "definitions": "Q is the mass-weighted distance along the straight line from the higher charge's minimum (x = 0) to the lower's (x = 1). A charge's relaxation energy is its energy at the other's structure above its own minimum. Its phonon energy is from the cell's curvature along Q about that minimum, and its Huang–Rhys factor counts the phonons in its relaxation. A barrier on the curves is the least classical energy at which the two states meet, with the carrier at its band's edge. Tunnelling or a crossing off the line can make a real activation energy far lower, and a repulsive centre's field adds to it. Marcus's is (released − λ)²/4λ, for the mean relaxation energy λ, where the two are within twofold. A capture is inverted if it releases more than the final charge's relaxation energy. Light's energies are vertical ones, between the level and that band's edge. They're given where they lie in the gap and both charges keep the carrier on the defect, and don't show that it glows. A width is at half height, for a Gaussian. It takes one vibration along the line for all those in the cell, and so is narrower than they would give wherever soft and stiff ones both take part. A cross-section is for direct capture by many phonons alone, into one final structure, and is the coefficient over √(3kT/m), with the density-of-states mass. It leaves out capture through excited or hydrogen-like states, other vibrations, Auger capture and light, so a real one can be far larger. The carrier is taken to be in its band, though many oxides trap holes by themselves. A host's atom between the sites, with an empty site beside it, has sometimes just swung aside by about 1 Å, with its bonds whole. A small v is a vacancy.", "notes_with_values_in_HSE06_unless_they_name_another_method": ["Some of these results are doubtful; see the notes after them."], "band_gap_eV": {"HSE06": 5.59, "DD-r²SCAN": 6.65, "HISS": 6.62, "r²SCAN": 4.91}, "level_above_valence_band_eV": {"HSE06": 4.59, "DD-r²SCAN": 5.12, "HISS": 5.25, "r²SCAN": 3.9}, "distance_between_the_minima_u½Å": {"HSE06": 2.01, "DD-r²SCAN": 2.11, "HISS": 2.12, "r²SCAN": 1.96}, "longest_move_of_an_atom_Å": {"HSE06": 0.32, "DD-r²SCAN": 0.37, "HISS": 0.37, "r²SCAN": 0.32}, "part_of_each_relaxation_energy_from_ions_beyond_the_cell_eV": 0.2, "states": [{"charge": 2, "net_spin_μB": 0, "structure_in_HSE06": "One Ge lies on a 4-fold site of Al, with 4 N at 1.85 to 1.91 Å. One Ge lies on a 4-fold site of Al, with 4 N at 1.86 to 1.90 Å. Those two atoms are 3.12 Å apart.", "relaxation_energy_eV": {"HSE06": 1.56, "DD-r²SCAN": 1.77, "HISS": 1.85, "r²SCAN": 1.51}, "phonon_energy_meV": {"HSE06": 60, "DD-r²SCAN": 64, "HISS": 65, "r²SCAN": 61}, "Huang_Rhys_factor": {"HSE06": 24.0, "DD-r²SCAN": 26.0, "HISS": 27.0, "r²SCAN": 23.0}}, {"charge": 1, "net_spin_μB": 1, "structure_in_HSE06": "One Ge lies on a 4-fold site of Al, with 4 N at 1.82 to 1.89 Å. One Ge lies on a 4-fold site of Al, with 4 N at 1.94 to 2.21 Å. Those two atoms are 3.22 Å apart.", "relaxation_is_a_rough_one_from_an_extended_curve_in": "HSE06, DD-r²SCAN, HISS and r²SCAN", "relaxation_energy_eV": {"HSE06": 0.92, "DD-r²SCAN": 1.15, "HISS": 1.21, "r²SCAN": 0.9}, "phonon_energy_meV": {"HSE06": 44, "DD-r²SCAN": 46, "HISS": 47, "r²SCAN": 45}, "Huang_Rhys_factor": {"HSE06": 18.0, "DD-r²SCAN": 22.0, "HISS": 23.0, "r²SCAN": 18.0}}], "electron_capture": {"reaction": "Ge_Al–Ge_Al(+2) + e⁻ → Ge_Al–Ge_Al(+1)", "centre": "attractive", "energy_released_eV": {"HSE06": 1.0, "DD-r²SCAN": 1.52, "HISS": 1.37, "r²SCAN": 1.0}, "barrier_rests_on_an_extended_curve_in": "HSE06, DD-r²SCAN, HISS and r²SCAN", "barrier_on_the_curves_eV": {"HSE06": 0.0, "DD-r²SCAN": 0.05, "HISS": 0.01, "r²SCAN": 0.0}, "Marcus's_barrier_eV": {"HSE06": 0.01, "DD-r²SCAN": 0.0, "HISS": 0.0, "r²SCAN": 0.01}, "absorbed_light_that_frees_the_carrier_eV": {"HSE06": 2.56, "DD-r²SCAN": 3.29, "HISS": 3.23, "r²SCAN": 2.52}, "doubts_on_the_cross_section": "A value over 1.4e-13 cm² passes what s-wave scattering allows at 300 K, so it only shows that the capture is very fast.", "direct_multiphonon_cross_section_at_300_K_cm²": {"HSE06": 7.8e-12, "DD-r²SCAN": 3.2e-12, "HISS": 6.9e-12, "r²SCAN": 7.3e-12}, "its_range_among_the_hybrids_in_decades": 0.4, "in_HSE06": {"coupling_eV_per_u½Å": 0.27, "coupling_taken_at": "Ge_Al–Ge_Al(+1)", "Sommerfeld_factor_at_300_K": 22.0, "coefficient_at_300_K_cm³_per_s": 0.00017, "cross_section_cm²": {"150 K": 1.6e-11, "450 K": 5e-12}, "its_activation_energy_near_300_K_eV": -0.03}}, "hole_capture": {"reaction": "Ge_Al–Ge_Al(+1) + h⁺ → Ge_Al–Ge_Al(+2)", "centre": "repulsive", "energy_released_eV": {"HSE06": 4.59, "DD-r²SCAN": 5.12, "HISS": 5.25, "r²SCAN": 3.9}, "Marcus's_barrier_eV": {"HSE06": 2.27, "DD-r²SCAN": 2.3, "HISS": 2.25, "r²SCAN": 1.5}, "emitted_light_eV": {"HSE06": 3.03, "DD-r²SCAN": 3.36, "HISS": 3.39, "r²SCAN": 2.39}, "its_width_at_0_K_eV": {"HSE06": 0.71, "DD-r²SCAN": 0.73, "HISS": 0.75, "r²SCAN": 0.7}, "direct_multiphonon_cross_section_at_300_K_cm²": {"HSE06": "under 1e-24", "DD-r²SCAN": "under 1e-24", "HISS": "under 1e-24", "r²SCAN": "under 1e-24"}, "in_HSE06": {"coupling_eV_per_u½Å": 0.015, "coupling_taken_at": "Ge_Al–Ge_Al(+1)", "Sommerfeld_factor_at_300_K": 0.0011}}, "agreement_between_methods": {"the_level_lies": {"in the gap's upper half": "HSE06, DD-r²SCAN, HISS and r²SCAN"}, "the_lower_barrier_on_the_curves_is": {"the electron's": "HSE06, DD-r²SCAN, HISS and r²SCAN"}, "the_electron's_capture_is": {"inverted": "HSE06, DD-r²SCAN, HISS and r²SCAN"}, "the_hole's_capture_is": {"inverted": "HSE06, DD-r²SCAN, HISS and r²SCAN"}, "range_of_λ_among_the_hybrids_as_percent_of_its_mean": 21}, "atoms_in_HSE06": {"orbital_that_takes_the_carrier": "By Löwdin's projections at x = 0.5 and one k-point, which can make like atoms differ, it has 29% on Ge2 (mostly s), 16% on N7 (mostly p), 10% on N6 (mostly p) and 6% on N3 (mostly p), and 6% on the half of the atoms that is furthest from the defect.", "bonds_and_near_distances_that_change_most_Å_from_+2_to_+1": ["N7–Ge2 1.901 → 2.209", "N6–Ge2 1.862 → 1.962", "N7–Ge1 1.913 → 1.817", "Al1–N7 1.960 → 1.871", "N7–Al2 1.960 → 1.876", "N3–Ge2 1.859 → 1.941"], "columns": "atom | place at x = 0, in Å from the defect's middle | move to x = 1, in Å | moments at x = 0 and 1, in μB | Bader charges likewise", "nearest_atoms": ["Ge1 | 0.79 -0.46 -1.27 | 0.06 -0.04 -0.03 | 0.00 0.03 | 2.13 2.13", "Ge2 | -0.79 0.46 1.27 | 0.05 0.00 0.07 | 0.00 0.28 | 2.12 1.55", "N1 | 0.79 -2.23 -1.82 | 0.00 -0.04 -0.06 | 0.00 0.01 | -2.19 -2.22", "N2 | 2.32 0.43 -1.82 | 0.03 0.01 -0.05 | 0.00 0.01 | -2.19 -2.22", "N3 | -0.76 2.21 0.66 | -0.04 0.06 0.00 | 0.00 0.07 | -2.20 -2.23", "N4 | -2.30 -0.44 0.66 | -0.03 0.01 0.01 | 0.00 0.05 | -2.20 -2.23", "N5 | -0.75 0.43 -1.83 | 0.03 -0.01 0.01 | 0.00 0.00 | -2.20 -2.21", "N6 | -0.76 0.44 3.13 | -0.07 0.04 0.17 | 0.00 0.12 | -2.20 -2.23", "N7 | 0.77 -0.44 0.65 | 0.25 -0.16 -0.14 | 0.00 0.21 | -2.00 -2.01", "Al1 | 0.79 -2.30 1.27 | 0.04 -0.01 -0.03 | 0.00 0.01 | 2.48 2.49", "Al2 | 2.38 0.47 1.27 | 0.01 -0.03 -0.03 | 0.00 0.02 | 2.48 2.48"]}, "curves_in_HSE06": {"columns": "x | Q in u½Å | the cell's energy in eV above its own minimum, of Ge_Al–Ge_Al(+2) | of Ge_Al–Ge_Al(+1). Brackets mark a point that the curve leaves out, as one charge's electrons are changing their state there or before it, and a dash one that wasn't obtained.", "points": ["-1.05 | -2.11 | 2.638 | (3.358)", "-0.81 | -1.62 | 1.432 | (2.169)", "-0.56 | -1.12 | 0.628 | (1.370)", "-0.30 | -0.60 | 0.168 | (0.890)", "0.00 | 0.00 | 0.000 | (0.610)", "0.25 | 0.50 | 0.102 | 0.416", "0.50 | 1.00 | 0.381 | 0.211", "0.75 | 1.51 | 0.809 | 0.057", "1.00 | 2.01 | 1.358 | 0.000", "1.40 | 2.81 | 2.433 | 0.151", "1.79 | 3.60 | 3.690 | 0.593", "2.23 | 4.47 | 5.235 | 1.381", "2.71 | 5.45 | 7.086 | 2.575"]}, "host_crystal": {"primitive_cell_Å": ["3.1071 0.0000 0.0000", "-1.5536 2.6908 0.0000", "0.0000 0.0000 4.9789"], "supercell_matrix": [[-4, 0, 0], [1, -2, 2], [2, 5, 0]], "nearest_image_Å": 12.4, "means_over_directions_in_r²SCAN": {"optical_permittivity": 4.24, "static_permittivity": 8.23, "mean_longitudinal_optical_phonon_meV": 113}, "masses_of_one_band_and_valley_in_HSE06": {"electron": {"density_of_states": 0.3, "harmonic_mean": 0.3}, "hole": {"density_of_states": 1.6, "harmonic_mean": 0.64}}}, "notes_on_the_results": {"notes_with_values_in_HSE06_unless_they_name_another_method": ["Ge_Al–Ge_Al(+1) is never the lowest charge (a negative U), by at least 0.46 eV: +2 and 0 are equal at 4.13 eV from the valence band's edge.", "In the search for starts this pair at +2 lay above its separated parts at every Fermi level, so there it isn't bound, and would last only while they can't move."]}, "run_times": ["HSE06 relaxation and search for lower electronic states in our DFT code, 3 runs (160 atoms): 19 to 30 s each on one H100.", "HSE06 in our DFT code: both charges' relaxations, the points of both curves, and the searches for lower electronic states (160 atoms): 122 s on one H100.", "HSE06 relaxation of the perfect supercell, and band edges in the primitive cell, in our DFT code (160 atoms): 16 s on one H200.", "HSE06 electron–phonon couplings with the band edges in our DFT code (160 atoms): 79 s on one H100.", "DD-r²SCAN in our DFT code: both charges' relaxations, the points of both curves, and the searches for lower electronic states (160 atoms): 158 s on one H100.", "DD-r²SCAN relaxation of the perfect supercell, and band edges in the primitive cell, in our DFT code (160 atoms): 17 s on one H200.", "HISS in our DFT code: both charges' relaxations, the points of both curves, and the searches for lower electronic states (160 atoms): 180 s on one H100.", "HISS relaxation of the perfect supercell, and band edges in the primitive cell, in our DFT code (160 atoms): 34 s on one H200.", "r²SCAN in our DFT code: both charges' relaxations, the points of both curves, and the searches for lower electronic states (160 atoms): 487 s on 32 vCPUs (AMD EPYC 9755).", "r²SCAN relaxation of the perfect supercell, and band edges in the primitive cell, in our DFT code (160 atoms): 12 s on one H200."]}